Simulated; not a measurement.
{"formula": "CsRb3Zn2H8", "space_group": "P-3m1", "property": "electric field gradients and quadrupole couplings", "method": {"name": "r²SCAN", "program": "dft", "known_error": "In our tests on 74 crystals, 83 quadrupole couplings of various elements lay typically 10% from the measured ones, and within 25% four times in five, though small ones can be far off."}, "notes": ["The gradients are for atoms at rest. Vzz is the tensor's principal value of largest size. A coupling is the size of eQVzz/h, for the isotope's tabulated quadrupole moment Q (Stone, IAEA, INDC(NDS)-0833, 2021). A site's number counts its element's sites in the structure's order.", "Our tests had no ²H.", "The remaining notes are on the crystal's structure and ground state.", "The gap in r²SCAN is typically 20 to 30% too narrow, by our tests."], "structure": {"cell": {"a": 5.943, "c": 9.827}, "sites": [["Cs", "1a", 0, 0, 0], ["Rb", "1b", 0, 0, 0.5], ["Rb", "2d", "1/3", "2/3", 0.2752], ["Zn", "2d", "1/3", "2/3", 0.7122], ["H", "2d", "1/3", "2/3", 0.5463], ["H", "6i", 0.1819, 0.8181, 0.7645]], "relaxed_in": "r²SCAN", "starting_structure": "a calculated one from the Alexandria database"}, "values": {"sites": {"Cs": {"Vzz_1e21_V_per_m2": -13.6, "asymmetry": 0.0, "isotope": "133Cs", "quadrupole_coupling_size_MHz": 1.13, "highest_NQR_line_MHz": 0.241}, "Rb1": {"Vzz_1e21_V_per_m2": -1.76, "asymmetry": 0.0, "isotope": "87Rb", "quadrupole_coupling_size_MHz": 5.69, "highest_NQR_line_MHz": 2.84}, "Rb2": {"Vzz_1e21_V_per_m2": 4.78, "asymmetry": 0.0, "isotope": "87Rb", "quadrupole_coupling_size_MHz": 15.4, "highest_NQR_line_MHz": 7.72}, "Zn": {"Vzz_1e21_V_per_m2": 0.049, "asymmetry": 0.0, "Vzz_axis": "along c (towards a neighbouring H)", "isotope": "67Zn", "quadrupole_coupling_size_MHz": 0.146, "highest_NQR_line_MHz": 0.044}, "H1": {"Vzz_1e21_V_per_m2": 0.86, "asymmetry": 0.0, "isotope": "2H", "quadrupole_coupling_size_MHz": 0.059, "highest_NQR_line_MHz": 0.045}, "H2": {"Vzz_1e21_V_per_m2": 0.72, "asymmetry": 0.08, "isotope": "2H", "quadrupole_coupling_size_MHz": 0.05, "highest_NQR_line_MHz": 0.038}}}, "ground_state": {"method": "r²SCAN", "program": "dft", "energy_above_hull_meV_per_atom": 52, "magnetic_order": "none"}, "run_times": {"this_property": ["r²SCAN single point with electric field gradients (14 atoms, 196 k-points): 16 s on 4 vCPUs (Intel Xeon)."]}}